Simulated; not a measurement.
{"formula": "CaYON", "space_group": "P4/mmm", "property": "large polarons", "method": {"name": "r²SCAN, by Fröhlich's model and Feynman's solution of it, from the band masses, the Born charges and the vibrations at Γ", "program": "dft", "known_error": "In our tests on six simple semiconductors and halides, the electrons' coupling lay within 20% of the value that follows from measurements in five (listed by Devreese, arXiv:cond-mat/0004497) and was half of it in CuCl (whose measured phonon we took from memory), and holes, edges of d or f bands and compounds of Pb, Bi or Po weren't tested."}, "notes": ["Masses are in electron masses, at the polar phonons' energy from each band edge, and α is the Fröhlich coupling. The model leaves out short-range forces, which can trap a carrier whatever its α.", "The remaining notes are on the crystal's structure and ground state.", "The gap in r²SCAN is typically 20 to 30% too narrow, by our tests."], "caution": "Some of these results are doubtful; see the notes after them.", "structure": {"cell": {"a": 3.424, "c": 4.867}, "sites": [["Ca", "1a", 0, 0, 0], ["Y", "1d", 0.5, 0.5, 0.5], ["O", "1c", 0.5, 0.5, 0], ["N", "1b", 0, 0, 0.5]], "relaxed_in": "r²SCAN", "starting_structure": "a calculated one from the Open Quantum Materials Database"}, "values": {"electron_frohlich_coupling": 1.19, "electron_polaron_binding_meV": 82, "electron_polaron_mass_m_e": 0.37, "hole_frohlich_coupling": 1.42, "hole_polaron_binding_meV": 98, "hole_polaron_mass_m_e": 0.58, "mean_longitudinal_polar_phonon_meV": 68}, "ground_state": {"method": "r²SCAN", "program": "dft", "energy_above_hull_meV_per_atom": 51, "magnetic_order": "none"}, "notes_on_the_results": {"notes": ["ε∞ is 6.11 and ε₀ is 42.1, and 1/ε∞ − 1/ε₀, as a mean over directions, is 0.140. The longitudinal polar modes that screen most lie at about 71 meV.", "Electrons, at Γ: the conductivity mass is 0.29, and α uses ⟨√m⟩² = 0.34. Summed over the polar modes, α is 1.19, and with a mean phonon of 68 meV the length √(ħ/2mω) is 12.9 Å. The polaron is bound by 81.8 meV, and its mass is 0.37. With the band's anisotropy, the coupling is taken to add to the polaron's mass as α = 1.41 would in a round band. By direction and band, the masses run from about 0.20 to 1.5 or more, so one mass stands for them only roughly.", "Holes, at Γ: the conductivity mass is 0.42, and α uses ⟨√m⟩² = 0.48, over 2 bands. Summed over the polar modes, α is 1.42, and with a mean phonon of 68 meV the length √(ħ/2mω) is 10.8 Å. The polaron is bound by 97.9 meV, and its mass is 0.58. With the band's anisotropy, the coupling is taken to add to the polaron's mass as α = 1.72 would in a round band. By direction and band, the masses run from about 0.18 to 2.7 or more, so one mass stands for them only roughly.", "With so narrow a calculated gap, ε∞ and a light band's mass can be far off, and the polarons' values with them."]}, "run_times": {"this_property": ["r²SCAN DFPT Γ-point phonons, permittivity and Born charges with their ground state (4 atoms, 392 k-points, 1,521-point k-mesh for the density and further k-points of its own for the field's response): 41 s on 4 vCPUs (Intel Xeon).", "r²SCAN single point with band energies, 2 runs (4 atoms, 150 k-points): 4 s (bands at 49 k-points) and 4 s (bands at 3 k-points) on 4 vCPUs (Intel Xeon).", "Together these used 3.3 vCPU-minutes."]}}